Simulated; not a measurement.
{"formula": "KAgB2Br8", "space_group": "R-3", "property": "electric field gradients and quadrupole couplings", "method": {"name": "r²SCAN+rVV10", "program": "dft", "known_error": "In our tests on 74 crystals, 83 quadrupole couplings of various elements lay typically 10% from the measured ones, and within 25% four times in five, though small ones can be far off."}, "notes": ["The gradients are for atoms at rest. Vzz is the tensor's principal value of largest size. A coupling is the size of eQVzz/h, for the isotope's tabulated quadrupole moment Q (Stone, IAEA, INDC(NDS)-0833, 2021). A site's number counts its element's sites in the structure's order.", "The remaining notes are on the crystal's structure and ground state.", "r²SCAN+rVV10 puts Cu's and Ag's filled d levels too high, so such a compound's gap is typically 1 to 2 eV too narrow, and can close."], "values": {"sites": {"K": {"Vzz_1e21_V_per_m2": -0.101, "asymmetry": 0.0, "isotope": "39K", "quadrupole_coupling_size_MHz": 0.147, "highest_NQR_line_MHz": 0.074}, "Ag": {"Vzz_1e21_V_per_m2": -1.32, "asymmetry": 0.0}, "B": {"Vzz_1e21_V_per_m2": -0.149, "asymmetry": 0.0, "isotope": "11B", "quadrupole_coupling_size_MHz": 0.147, "highest_NQR_line_MHz": 0.073}, "Br1": {"Vzz_1e21_V_per_m2": 47.9, "asymmetry": 0.0, "Vzz_axis": "along c (towards a neighbouring B)", "isotope": "79Br", "quadrupole_coupling_size_MHz": 358, "highest_NQR_line_MHz": 179}, "Br2": {"Vzz_1e21_V_per_m2": 46.3, "asymmetry": 0.31, "Vzz_axis": "towards a neighbouring B", "isotope": "79Br", "quadrupole_coupling_size_MHz": 346, "highest_NQR_line_MHz": 176}}}, "structure": {"cell": {"a": 6.343, "c": 27.461}, "sites": [["K", "3a", 0, 0, 0], ["Ag", "3b", 0, 0, 0.5], ["B", "6c", 0, 0, 0.2528], ["Br", "6c", 0, 0, 0.326], ["Br", "18f", 0.0211, 0.313, 0.7713]], "relaxed_in": "r²SCAN+rVV10", "starting_structure": "a calculated one from the Alexandria database"}, "ground_state": {"method": "r²SCAN+rVV10", "program": "dft", "energy_above_hull_meV_per_atom": 14, "magnetic_order": "none"}, "notes_on_the_results": {"notes": ["By Löwdin's projections, Br1's p orbital along the axis of Vzz holds 1.40 electrons, and the two across it 1.92 each on average; Br2's p orbital along the axis of Vzz holds 1.42 electrons, and the two across it 1.91 each on average. These counts move charge from anions to cations, so they compare only between sites with like neighbours, and to about 0.03 electron. In our tests such counts followed large changes of a gradient, but not always those of about 10%."]}, "run_times": {"this_property": ["r²SCAN+rVV10 single point with electric field gradients (12 atoms, 196 k-points): 9 s on 16 vCPUs (Intel Xeon).", "r²SCAN+rVV10 single point (12 atoms, 196 k-points): 12 s on 16 vCPUs (Intel Xeon).", "Together these used 5.6 vCPU-minutes."]}}